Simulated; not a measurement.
{"material": "monolayer h-BN on Co(0001)", "family": "monolayer boron nitride on conductors", "design": {"channel": "h-BN", "contact": "Co", "face": null}, "system": "monolayer h-BN on Co(0001)", "channel": "h-BN", "contact": "Co", "contact_structure": "hcp", "contact_face": "(0001)", "method": "One unstrained sheet on a slab of the contact, relaxed in r²SCAN+rVV10 by our DFT code, with 0.1 eV of Gaussian smearing, from a structure that the learned potential PET-MAD had chosen and relaxed. The free sheet's HSE06 band edges, with spin–orbit shifts from r²SCAN in VASP, are placed by the electrostatic potential at the sheet's innermost atoms. The values are the cells' weighted mean.", "check_against_measurements": {"summary": "Against published spectra on nine clean conductors (graphite, and faces of Cu, Ni, Pt, Ir, Rh and Ru, such as those of Fernandez et al.), the hole barriers were all too low, by 0.49 eV on average. The change from one contact to another was 0.40 eV off (root mean square), against 0.93 for predicting no change, or 0.39 against 0.52 without Ni. Rh counts at the upper of its two bands, and Ru at an upper band that was read by eye from a figure of Brugger et al. (2008). With the value that they state, the change is 1.14 eV off, against 1.44. A tenth measured contact gave no result. The other properties, the metallic compounds and the layered conductors but graphite weren't compared. These figures are from single relaxations, with no second start close to the contact.", "properties": {"hole barrier": {"bar": "missed, with an error in a change of 1.14 eV if Ru counts at its source's own value, against a bar of 0.40 and 1.44 for predicting no change, though the least resolved change rests on the 0.40 eV that its upper band gives", "least_change_taken_as_resolved": "0.4 eV"}}}, "known_limit": "A grown sheet's large moiré, with its tightly and loosely bound regions, isn't represented. Free h-BN's calculated conduction edge lies at Γ and near the vacuum level, so it is probably a diffuse state outside the sheet, which a contact would move. It was shifted rigidly all the same. The barrier to the sheet's own band at K is about 0.5 eV higher. The relaxation finds one minimum, from a learned potential's choice, though the sheet may have both a close one and a distant one.", "limits": "This is an ideal, clean and static contact to an undoped sheet, unlike a metal that is evaporated straight onto one. The free sheet's edges are moved rigidly, which leaves out the contact's screening of the gap and the mixing of their states. Barriers read from transistors can be far lower. Only pure Fe, Co and Ni have spin, and no charge density wave is looked for. The sheet can shift one thin slab's work function by up to about 0.3 eV.", "caution": "Some of these results are doubtful; see the notes after them.", "definitions": "The electron barrier is the sheet's conduction edge less the Fermi level, and the hole barrier the Fermi level less its valence edge. The spacing is between the two facing planes of atoms. The work of separation parts the two without letting either relax.", "free_sheet": {"structure": "honeycomb", "lattice_A": [2.499, 2.499], "ionisation_energy_eV": 6.576, "electron_affinity_eV": 0.955}, "values": {"electron_barrier_eV": 2.022, "hole_barrier_eV": 3.599, "work_function_of_slab_underside_eV": 5.003, "vacuum_level_change_on_adding_sheet_eV": -1.564, "rigid_work_of_separation_J_per_m2": 1.161, "spacing_between_outer_planes_A": 2.124}, "cells": [{"contact_thickness": "5 planes", "contact_strains": [0.0145, 0.0145], "area_A2": 5.41, "weight": 0.5, "values": {"electron_barrier_eV": 2.062, "hole_barrier_eV": 3.559, "work_function_of_slab_underside_eV": 4.983, "vacuum_level_change_on_adding_sheet_eV": -1.503, "rigid_work_of_separation_J_per_m2": 1.216, "spacing_between_outer_planes_A": 2.117}, "largest_force_eV_per_A": 0.014, "structure_from_learned_potential": {"cell_A": [[2.499, 0.0, 0.0], [-1.25, 2.165, 0.0], [0.0, 0.0, 23.674]], "symbols": ["B", "N", "Co", "Co", "Co", "Co", "Co"], "positions_A": [[1.249, 0.72, 16.532], [1.249, 2.164, 16.674], [-0.003, -0.001, 14.643], [0.0, 1.443, 12.714], [0.0, 0.0, 10.797], [0.0, 1.443, 8.864], [0.0, 0.0, 7.0]]}, "structure_after_dft": {"cell_A": [[2.499, 0.0, 0.0], [-1.25, 2.165, 0.0], [0.0, 0.0, 23.674]], "symbols": ["B", "N", "Co", "Co", "Co", "Co", "Co"], "positions_A": [[1.25, 0.722, 16.766], [1.25, 2.165, 16.867], [0.001, 0.001, 14.699], [0.0, 1.443, 12.778], [0.0, 0.0, 10.792], [0.0, 1.443, 8.779], [0.0, 0.0, 6.87]]}}, {"contact_thickness": "6 planes", "contact_strains": [0.0145, 0.0145], "area_A2": 5.41, "weight": 0.5, "values": {"electron_barrier_eV": 1.982, "hole_barrier_eV": 3.639, "work_function_of_slab_underside_eV": 5.023, "vacuum_level_change_on_adding_sheet_eV": -1.626, "rigid_work_of_separation_J_per_m2": 1.106, "spacing_between_outer_planes_A": 2.131}, "largest_force_eV_per_A": 0.008, "structure_from_learned_potential": {"cell_A": [[2.499, 0.0, 0.0], [-1.25, 2.165, 0.0], [0.0, 0.0, 25.596]], "symbols": ["B", "N", "Co", "Co", "Co", "Co", "Co", "Co"], "positions_A": [[1.249, 0.72, 18.454], [1.25, 2.163, 18.596], [-0.003, -0.001, 16.565], [0.0, 1.443, 14.636], [0.0, 0.0, 12.719], [0.0, 1.443, 10.796], [0.0, 0.0, 8.865], [0.0, 1.443, 7.0]]}, "structure_after_dft": {"cell_A": [[2.499, 0.0, 0.0], [-1.25, 2.165, 0.0], [0.0, 0.0, 25.596]], "symbols": ["B", "N", "Co", "Co", "Co", "Co", "Co", "Co"], "positions_A": [[1.249, 0.722, 18.74], [1.249, 2.165, 18.839], [-0.001, -0.0, 16.658], [0.0, 1.443, 14.751], [0.0, 0.0, 12.698], [0.0, 1.443, 10.754], [0.0, 0.0, 8.698], [0.0, 1.443, 6.792]]}}], "notes_on_the_results": {"notes": ["the sheet is chemically bound, by over 1 J/m², so mixed states may lie in its gap, and the barriers only say where the free sheet's edges would lie"]}, "run_times": ["starting structure from the learned potential PET-MAD, 2 runs (7 to 8 atoms): 20 to 21 s each on 16 vCPUs (AMD EPYC).", "r²SCAN+rVV10 relaxation in our DFT code, 2 runs (7 to 8 atoms): 68 to 217 s each on 16 vCPUs (AMD EPYC, Intel Xeon).", "r²SCAN+rVV10 single point in our DFT code, 2 runs (7 to 8 atoms): 63 to 86 s each on 16 vCPUs (AMD EPYC).", "r²SCAN+rVV10 single points on the whole and its two parts in our DFT code, 2 runs (7 to 8 atoms): 42 to 43 s each on 16 vCPUs (AMD EPYC)."]}